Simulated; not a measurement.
{"formula": "BiVO4", "space_group": "I4_1/a", "property": "the gap in a hybrid made for molecules, with unscreened exchange at long range", "method": {"name": "a long-range corrected hybrid, starting from the crystal as relaxed in r²SCAN", "program": "dft", "settings": {"hybrid": "LC-wPBE"}, "run_in": "LC-ωPBE", "as_run": ["The DFT code calculated the crystal as relaxed in r²SCAN, with no atom moved, in LC-ωPBE, which has no exact exchange at short range and 100% at long range, on PBE."], "in_general": "CAM-B3LYP (Yanai et al., 2004) and LC-ωPBE (Vydrov and Scuseria, 2006) lack a crystal's screening. Spin–orbit coupling and zero-point motion are left out. Allowing for those, in our tests CAM-B3LYP's gaps were 1 to 3 eV too wide in semiconductors and main-group oxides, and LC-ωPBE's 4 to 5, reaching 5 and 7 with partly filled d shells. CAM-B3LYP was within about 1 eV in alkali halides and alkaline-earth fluorides. The DFT code gives the levels and the moments. Our own scripts find the band edges, taking levels between the k-mesh's points from a like hybrid of shorter range.", "caveats": ["Spin–orbit coupling, which is left out, may narrow this gap. In our tests on 266 insulators with bismuth, pooled over methods from PBE and r²SCAN to hybrids and G₀W₀, it took 0.45 eV off the gap in the median, and up to 1.7."]}, "notes": ["The DFT code calculated the crystal as relaxed in r²SCAN, with no atom moved, in LC-ωPBE, which has no exact exchange at short range and 100% at long range, on PBE."], "values": {"band_gap_by_LC-ωPBE_in_eV": 8.2}, "structure": {"origin_choice": 2, "cell": {"a": 5.121, "c": 11.624}, "sites": [["Bi", "4a", 0, 0.25, 0.125], ["V", "4b", 0, 0.25, 0.625], ["O", "16f", 0.1391, -0.001, 0.2963]], "relaxed_in": "r²SCAN", "starting_structure": "a calculated one from the Materials Project"}, "notes_on_the_results": {"notes": ["Band gap (LC-ωPBE): 8.20 eV, indirect, from a point near k = (0.32, 0.35, 0) to a point near k = (0.09, 0.5, 0). The least direct gap is 8.28 eV, at a point near k = (0.11, 0.46, 0). Spin–orbit coupling, which is left out, may narrow this gap. In our tests on 266 insulators with bismuth, pooled over methods from PBE and r²SCAN to hybrids and G₀W₀, it took 0.45 eV off the gap in the median, and up to 1.7. r²SCAN's own gap is 2.42 eV, and its least direct gap is 2.49 eV. Here k is in the reciprocal axes of the conventional cell."]}, "run_times": {"this_calculation": ["LC-ωPBE single point (12 atoms, 75 k-points): 25 s on 16 vCPUs (Intel Xeon).", "The DFT code, double-range-separated hybrid single point with band energies (12 atoms, 75 k-points, bands at 7 k-points): 85 s on 16 vCPUs (Intel Xeon).", "Together these used 29 vCPU-minutes."]}}